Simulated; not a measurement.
{"formula": "FeInO", "space_group": "P4/mmm", "property": "magnetic ordering temperature, exchange couplings and magnons", "method": {"name": "r²SCAN linear response, with a classical Monte Carlo", "program": "The DFT code and UppASD 6.0.2"}, "notes": ["These values belong to the calculated collinear order, which may well not be the real one, and another order would have others.", "The spins are turned slightly, with all the electrons free to relax, and the energy is mapped on E = −Σ J e·e over pairs of unit vectors, so a positive J favours parallel spins.", "The model leaves out anisotropy, which can hold a collinear order against a small gain.", "The Curie–Weiss temperature is much rougher than an ordering temperature, and can have the wrong sign where couplings compete.", "A coupling's neighbours are the number of such pairs that an atom of its first site has, on average.", "The remaining notes are on the crystal's structure and ground state.", "Without a U, r²SCAN+rVV10 can turn an insulating oxide or halide with moments into a metal.", "r²SCAN+rVV10 can give a metal moments that are too large, or that the real one lacks, and can choose the wrong order."], "caution": "Some of these results are doubtful; see the notes after them.", "values": {"neel_temperature_K": null, "mean_field_temperature_K": null, "curie_weiss_temperature_K": 247, "model_keeps_the_order": false, "magnon_bandwidth_meV": null, "mean_spins_with_what_they_induce_μB": {"Fe": 3.77}, "chief_couplings": [{"pair": "Fe–Fe", "distance_Å": 2.86, "neighbours": 4, "spins": "25% opposed", "J_meV": {"from": 25.7, "to": 41.2}}, {"pair": "Fe–Fe", "distance_Å": 4.05, "neighbours": 2, "spins": "opposed", "J_meV": -21.0}, {"pair": "Fe–Fe", "distance_Å": 4.05, "neighbours": 2, "spins": "parallel", "J_meV": -14.4}, {"pair": "Fe–Fe", "distance_Å": 5.72, "neighbours": 2, "spins": "opposed", "J_meV": 2.3}, {"pair": "Fe–Fe", "distance_Å": 5.72, "neighbours": 2, "spins": "parallel", "J_meV": -1.4}, {"pair": "Fe–Fe", "distance_Å": 6.11, "neighbours": 2, "spins": "opposed", "J_meV": -7.8}, {"pair": "Fe–Fe", "distance_Å": 6.4, "neighbours": 4, "spins": "opposed", "J_meV": -0.8}, {"pair": "Fe–Fe", "distance_Å": 6.4, "neighbours": 2, "spins": "parallel", "J_meV": -0.3}, {"pair": "Fe–Fe", "distance_Å": 6.4, "neighbours": 2, "spins": "opposed", "J_meV": 0.3}, {"pair": "Fe–Fe", "distance_Å": 7.33, "neighbours": 8, "spins": "half opposed", "J_meV": 1.8}]}, "structure": {"cell": {"a": 2.86, "c": 6.112}, "sites": [["Fe", "1a", 0, 0, 0], ["In", "1b", 0, 0, 0.5], ["O", "1c", 0.5, 0.5, 0]], "relaxed_in": "r²SCAN+rVV10", "starting_structure": "a calculated one from the Alexandria database"}, "ground_state": {"method": "r²SCAN+rVV10", "program": "dft", "energy_above_hull_meV_per_atom": 396, "magnetic_order": "antiferromagnetic"}, "notes_on_the_results": {"notes": ["With all its spins parallel, the crystal lies 21 meV per spin above this order in r²SCAN+rVV10, which is far more than in the model. So its spins don't follow the model, and none of these values can be relied on.", "An oxide or a halide without a gap is often a false metal, whose couplings can be far from the real crystal's.", "In this calculation it is a metal. The moment on O (0.34 μB) counts as induced, and not as a spin. Induced moments are by Hirshfeld's partitioning.", "All of one atom's couplings add up to: Fe +100 meV. In such a sum each counts as positive where it favours this order. The model fades them out between 12 and 24 Å, and each sum is of the faded ones, though the chief couplings are given whole. Pairs that the crystal's symmetry relates have different couplings in this order, which no Heisenberg model on a rigid lattice would give. One cause may be that the order strains the cell, so that the pairs' lengths differ from those listed by up to 0.03 Å. The couplings are therefore averaged, and then add up to: Fe +78.9 meV. In the model, parallel spins lie 7.5 meV per spin above this order, with the structure held.", "Cooled in UppASD, the model ends in a spiral or canted state, 12 meV per spin below this order. That gain is 22.8% of the cooled state's energy. In that state the Fe–Fe pairs at 2.86 Å that are parallel in this order have a mean cosine of +0.36, and the Fe–Fe pairs at 4.05 Å that are parallel in this order have a mean cosine of −0.91. That is for the averaged couplings. With those that were calculated, a small turn lowers this order's energy.", "In a classical Monte Carlo (UppASD) the cooled state orders at 214 K, against 394 K in mean field. Since that state isn't the collinear order that was calculated, neither of its temperatures is given as a value. Couplings from small turns may not hold so far from the calculated order, so they suggest only that turning some spins would lower it.", "The response is on a k-mesh of 500 points, with a smearing of 0.1 eV.", "A metal's distant couplings converge slowly. In our test on 142 metals of up to 16 atoms, by the force theorem, a k-mesh 1.5 times as fine, with the couplings faded out by 36 Å, changed the mean-field temperature by a median 1%. It changed those stiffnesses and magnon speeds that we would give as values by a median 3%, and one in ten by over 14%, and it reversed the order's stability against small turns in 9 of the metals.", "The remaining notes are on the crystal's structure and ground state.", "The crystal's strongest bonds, judged by their lengths, formed layers before its relaxation, and now form a three-dimensional network.", "In its magnetic order, a distortion shifts atoms by up to 0.02 Å, which is averaged out in the structure that is given."]}, "run_times": {"this_property": ["r²SCAN single point (12 atoms, 80 k-points, spin-polarised, light settings): 12 s on 4 vCPUs (Intel Xeon).", "r²SCAN single point with exchange couplings (12 atoms, 500 k-points, spin-polarised): 15 min on 16 vCPUs (Intel Xeon).", "UppASD, classical Heisenberg Monte Carlo temperature scan with the model's ground state (4 spins and 2,356 couplings per cell, supercells of some thousands of spins): 39 min on 2 vCPUs (AMD EPYC).", "Together these used 5.4 vCPU-hours."]}}